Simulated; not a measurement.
{"material": "amorphous La₆₀Ti₂₅Zr₁₀Si₅ oxide", "nominal_atomic_percent": {"La": 22.22, "O": 62.96, "Si": 1.85, "Ti": 9.26, "Zr": 3.7}, "how_its_cells_were_made": "The learned potential PET-MAD-S 1.6 cooled 6 melts of about 99 atoms (starting temperature 3900 to 4400 K) at 85 to 96 K/ps, with its pressure corrected to DFT's, to 45% of their starting temperature, and then to 300 K in a few ps. VASP, in r²SCAN+rVV10 without spin, then relaxed each glass's atoms and volume at 0 K. Springs kept the hot anions from pairing. So fast a quench leaves more disorder than a real glass has, and the composition may really crystallise or unmix.", "cell": "Number 4 of 6. One cell's values scatter about the glass's.", "atoms_in_the_cell": {"La": 22, "O": 63, "Si": 1, "Ti": 10, "Zr": 4}, "structure": {"method": "A learned potential's quench, last relaxed in r²SCAN+rVV10 by our DFT code.", "cubic_cell_side_angstrom": 11.356, "positions_angstrom": {"La": [[1.54, 8.93, 8.71], [7.69, 1.22, 6.28], [5.17, 7.21, 9.94], [7.98, 7.07, 2.69], [4.16, 11.27, 6.95], [7.19, 9.77, 0.55], [9.17, 7.13, 10.17], [1.86, 5.55, 9.8], [4.22, 4.45, 1.14], [1.86, 0.28, 2.39], [9.99, 3.05, 8.5], [2.22, 2.05, 10.09], [0.06, 8.34, 1.01], [3.76, 7.44, 6.27], [9.52, 10.82, 3.4], [11.22, 4.09, 0.9], [5.51, 3.47, 8.49], [8.21, 5.99, 6.76], [0.6, 0.18, 6.11], [10.18, 0.71, 0.05], [5.55, 9.97, 3.68], [10.43, 3.06, 4.5]], "O": [[1.52, 6.63, 5.21], [3.7, 2.14, 2.12], [5.78, 0.52, 5.16], [9.38, 3.0, 10.95], [11.15, 10.6, 1.7], [10.36, 7.26, 3.06], [8.93, 10.58, 5.8], [2.16, 1.61, 7.25], [8.29, 5.66, 0.68], [10.72, 9.22, 10.05], [6.65, 10.63, 7.81], [11.09, 9.43, 4.76], [7.92, 8.19, 5.65], [2.14, 9.19, 11.35], [2.42, 9.63, 6.75], [8.36, 4.99, 9.13], [10.98, 9.72, 7.39], [10.13, 4.66, 6.56], [6.06, 0.34, 11.02], [8.43, 0.59, 1.57], [10.13, 1.81, 6.5], [5.79, 4.94, 10.39], [0.12, 1.03, 4.01], [5.48, 7.66, 2.45], [6.49, 2.99, 0.92], [7.02, 3.86, 6.54], [7.6, 2.0, 8.83], [3.53, 6.57, 0.23], [3.38, 10.35, 9.36], [3.2, 7.24, 8.47], [3.0, 3.35, 4.48], [8.48, 1.55, 4.2], [7.13, 8.11, 10.33], [10.76, 0.47, 9.05], [3.56, 9.72, 2.6], [5.29, 9.2, 5.96], [5.79, 0.78, 2.47], [4.36, 2.59, 10.87], [5.11, 1.22, 8.66], [1.36, 4.33, 6.09], [0.7, 4.48, 3.23], [7.16, 5.7, 4.63], [9.24, 3.41, 2.44], [0.54, 3.58, 9.53], [7.67, 9.4, 2.93], [6.02, 3.28, 3.71], [4.57, 2.57, 6.24], [0.38, 6.57, 8.13], [10.37, 7.15, 5.8], [3.2, 3.9, 8.3], [1.56, 8.03, 2.87], [8.37, 10.83, 9.94], [11.34, 6.24, 11.16], [3.41, 0.19, 0.35], [2.21, 4.09, 0.18], [9.08, 8.33, 0.83], [8.77, 8.69, 7.95], [4.5, 5.3, 5.84], [0.76, 1.76, 0.63], [3.26, 5.88, 3.02], [6.18, 7.34, 7.63], [3.07, 0.46, 4.57], [4.72, 9.15, 0.1]], "Si": [[3.47, 10.08, 10.96]], "Ti": [[9.83, 10.23, 8.9], [6.69, 0.48, 9.29], [4.92, 1.39, 0.78], [6.85, 8.88, 6.99], [5.96, 4.45, 5.14], [2.16, 4.94, 4.15], [2.84, 3.19, 6.62], [9.69, 8.97, 6.21], [0.21, 5.84, 6.53], [0.3, 7.76, 4.16]], "Zr": [[7.62, 2.21, 2.48], [3.58, 7.83, 1.89], [4.46, 1.81, 4.09], [7.69, 4.18, 11.0]]}}, "density": {"method": "The volume that VASP's r²SCAN+rVV10 gave after the learned potential's quench.", "known_error": "It was 4% from the measured density (root mean square) in 45 oxide glasses and dense films.", "g_per_cm3": 5.6}, "thermal_conductivity": {"method": "Calculated by the harmonic theory of Allen and Feldman, in r²SCAN+rVV10 without spin, by our plane-wave PAW DFT code. That relaxed the cell's atoms again at its volume, to 0.003 eV/Å, and found its force constants by perturbation theory, at 500 eV and Γ. They were interpolated to 4×4×4 wavevectors, with the long-ranged forces of the Born charges. A mode's diffusivity sums its couplings to the others by the heat flux, and we gave that sum's delta function a Gaussian's standard deviation of 0.98 meV, which is four spacings of the lower half of the modes. The modes have Bose–Einstein statistics, and the structure is frozen at every temperature. Anharmonicity, the long free paths of sound waves, any electrons' heat and a film's interfaces are left out.", "known_error": "It usually reads low, and it failed its check on films. For about 55 bulk oxide glasses at room temperature, it gave a median 0.8 of the measured value, and 0.65 to 1.1 for eight in ten. About a quarter of those were measured as diffusivities, which we multiplied by our own heat capacities. For 19 oxide and nitride films the median was 0.8 too, but that range was 0.5 to 1.6, and it predicted the changes between one laboratory's films no better than assuming none. In–Zn and In–Ga–Zn oxides read 0.45 to 0.75, and no oxide of Hf or Zr could be checked. Other temperatures are nearly unchecked, and the cold values can be much lower still, as Si₃N₄'s was at 100 K.", "at_300_k_w_per_m_k": 0.775, "along_x_y_and_z_at_300_k_w_per_m_k": [0.773, 0.794, 0.756], "by_temperature_w_per_m_k": {"100 K": 0.404, "150 K": 0.548, "200 K": 0.651, "250 K": 0.724, "300 K": 0.775, "400 K": 0.837, "500 K": 0.871, "600 K": 0.892}}, "dielectric_response": {"method": "Perturbation theory in r²SCAN+rVV10 by our DFT code, on a shifted 2×2×2 mesh, with the ions' part from the harmonic modes at Γ. One soft mode can dominate that part in a cell.", "known_error": "These weren't themselves checked against measurements. In 356 oxide cells both constants were a median 2% above those of a method in VASP, whose static constant erred by about 25% against measured oxides. That one was 1.6 to 1.8 times too high for five of nine films with much La or Zr, and only 0.4 to 0.6 of the four highest measured constants, those of Nb₂O₅, SrTa₂O₆, LaLuO₃ and a bismuth borate.", "electronic_dielectric_constant": 4.41, "static_dielectric_constant": 23.5, "mean_born_charges_e": {"La": 4.18, "O": -2.54, "Si": 3.33, "Ti": 4.47, "Zr": 5.0}}, "run_times": ["r²SCAN+rVV10 relaxation, perturbation theory with a field and Allen–Feldman sums in our DFT code (100 atoms): 742 s on 16 vCPUs (AMD EPYC)."]}